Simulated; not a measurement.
{"formula": "Sn4I7Br", "space_group": "P3m1", "property": "refractive index and optical absorption", "method": {"name": "r²SCAN+rVV10 by independent particles, moved to HSE06's gap, without excitons, local fields, phonons or spin–orbit coupling", "program": "dft", "known_error": "In our tests on 54 crystals with direct gaps over 1.2 eV, it missed the refractive index measured below the gap by 3% on average, while Abbe numbers were about a quarter too high, and absorption near the edge was often only half the measured."}, "notes": ["Local fields would lower the index and the absorption most for light polarised perpendicular to its layers. In our tests on four layered semiconductors, that index less the one within the layers was 0.2 to 0.6 too high, so a large birefringence may be half the real one, and a small one many times too small or of the wrong sign. If p, d or f levels of I form a band edge, spin–orbit coupling mixes them, which can brighten a weak or forbidden transition, though not one that parity forbids, and can shrink the spread between polarisations.", "The onsets share the error of HSE06's gap. In our tests on 31 oxides and halides of Zn, Cd, Ga, In, Ge, Sn or Sb, HSE06's gap was nearly always narrower than the measured one, by 0.55 eV on average.", "The remaining notes are on the crystal's structure and ground state.", "The gap of a halide in r²SCAN+rVV10 is typically 25 to 35% too narrow, by our tests.", "With spin–orbit coupling a gap in r²SCAN+rVV10 is usually too narrow, so it needn't be nearer the real one than the gap without."], "caution": "Some of these results are doubtful; see the notes after them.", "values": {"refractive_index_at_long_wavelengths": 2.59, "electronic_permittivity": 6.73, "refractive_index_at_589_nm": 2.87, "refractive_index_at_589_nm_by_polarisation": {"across c": 2.9, "along c": 2.81}, "birefringence_at_long_wavelengths": 0.065, "birefringence_at_589_nm": 0.094, "abbe_number": null, "onset_of_direct_absorption_at_1_per_μm_eV": 2.62, "onset_above_band_gap_eV": 0.42, "onset_of_direct_absorption_at_10_per_μm_eV": 3.15, "direct_absorption_at_589_nm_per_μm": 0, "efficiency_of_an_ideal_solar_cell_0.5_μm_thick_by_direct_absorption_percent": 10.1}, "structure": {"cell": {"a": 4.456, "c": 27.732}, "sites": [["Sn", "1a", 0, 0, 0], ["Sn", "1a", 0, 0, 0.2549], ["Sn", "1b", "1/3", "2/3", 0.4909], ["Sn", "1b", "1/3", "2/3", 0.7452], ["I", "1a", 0, 0, 0.5585], ["I", "1a", 0, 0, 0.8128], ["I", "1b", "1/3", "2/3", 0.0676], ["I", "1c", "2/3", "1/3", 0.187], ["I", "1c", "2/3", "1/3", 0.4236], ["I", "1c", "2/3", "1/3", 0.6778], ["I", "1c", "2/3", "1/3", 0.9326], ["Br", "1b", "1/3", "2/3", 0.3112]], "relaxed_in": "r²SCAN+rVV10", "starting_structure": "a guess, made by putting other elements into another crystal's structure, and relaxing or resizing it with learned potentials"}, "ground_state": {"method": "r²SCAN+rVV10", "program": "dft", "energy_above_hull_meV_per_atom": 10, "magnetic_order": "none"}, "notes_on_the_results": {"notes": ["Every transition is moved up by 0.39 eV, which makes the least direct gap 2.20 eV, as in HSE06. That is also its band gap.", "The transition across r²SCAN+rVV10's least direct gap, at Γ, is weak: its Kane energy 2|p|²/m is 0.25 eV, as a mean over polarisations (0.00 across c and 0.76 along c). The first transition at that point whose mean Kane energy is 1 eV or more lies 0.98 eV higher.", "Direct absorption that is under 1 per μm, but can still matter in a thick piece, begins at the least direct gap of 2.20 eV.", "Some polarisation reaches 1 per μm at 2.47 eV, and at 2.75 eV all of them do, a spread of 0.28 eV. By axis, it is first reached at 2.75 eV across c and 2.47 eV along c.", "Up to 9 eV, the mean ε₂, smoothed by 0.1 eV, has peaks of 14 at 5.0 eV and 4.3 at 8.5 eV.", "The mean index rises by 0.2880 from 656 to 486 nm, for an Abbe number of 6.5, which doesn't count, since the crystal absorbs at or near those wavelengths.", "Sunlight (AM1.5G) offers 10.7 mA/cm² above the band gap of 2.20 eV, of which a film 500 nm thick on a mirror, with no reflection at its front, absorbs 5.8. With only the radiative loss of a perfect absorber with that gap, a film's efficiency would be 10.1%.", "Spin–orbit coupling, which is left out, narrows the least direct gap by 0.20 eV, and may move the onsets by as much. The absorption at 589 nm could then be much stronger."]}, "run_times": {"this_property": ["HSE06 single point with band energies (12 atoms, 25 k-points, bands at 4 k-points): 1.8 min on 16 vCPUs (Intel Xeon).", "r²SCAN+rVV10 single point with independent-particle optics (12 atoms, 49 k-points, 171 bands, k·p interpolation between the k-points): 1.9 min on 4 vCPUs (Intel Xeon).", "r²SCAN+rVV10 single point with independent-particle optics (12 atoms, 49 k-points, 1 k-point for the optics, 27 empty bands): 98 s on 4 vCPUs (Intel Xeon).", "Together these used 43 vCPU-minutes."]}}